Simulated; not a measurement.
{"formula": "Ba8V7O22", "space_group": "C2/m", "property": "band gap", "method": {"name": "HSE06, without phonons or spin–orbit coupling", "program": "dft", "known_error": "In our tests on seven magnetic oxides of Ti or V, HSE06's gap was 0.9 to 2.2 eV wider than the measured one."}, "notes": ["The least direct gap is taken within one spin.", "HSE06 can hold up moments and open a false gap in a compound that is really a metal, as many with one d electron or a mixed valence are.", "Coordinates of k are in the reciprocal axes of the conventional cell.", "The remaining notes are on the crystal's structure and ground state.", "r²SCAN+U can choose the wrong magnetic order, or give one to a crystal that really has none.", "With a U, an order of the d orbitals can distort a crystal far more than it really does."], "caution": "Some of these results are doubtful; see the notes after them.", "values": {"band_gap_eV": 1.68, "gap_type": "between opposite spins", "valence_top_at": "zone-boundary point k = (0.5, 0.5, −0.5)", "conduction_bottom_at": "Γ", "least_direct_gap_eV": 2.18, "least_direct_gap_at": "zone-boundary point k = (0.5, 0.5, 0)", "sizes_of_the_largest_moments_within_atomic_spheres_μB": {"V": 1.5}}, "structure": {"cell": {"a": 10.033, "b": 5.775, "c": 19.442, "beta": 100.34}, "sites": [["Ba", "4i", 0.1198, 0, 0.3157], ["Ba", "4i", 0.1808, 0, 0.5435], ["Ba", "4i", 0.3171, 0, 0.9526], ["Ba", "4i", 0.3911, 0, 0.1674], ["V", "2a", 0, 0, 0], ["V", "4i", 0.046, 0, 0.1339], ["V", "4i", 0.2549, 0, 0.7679], ["V", "4i", 0.4626, 0, 0.3963], ["O", "4i", 0.0991, 0, 0.7997], ["O", "4i", 0.1714, 0, 0.0615], ["O", "4i", 0.2559, 0, 0.68], ["O", "4i", 0.3174, 0, 0.4317], ["O", "4i", 0.4114, 0, 0.3083], ["O", "8j", 0.0532, 0.2258, 0.934], ["O", "8j", 0.0545, 0.2561, 0.4241], ["O", "8j", 0.1495, 0.2509, 0.1921]], "relaxed_in": "r²SCAN+U (U = 1 eV on V)", "starting_structure": "a measured one from the Crystallography Open Database"}, "ground_state": {"method": "r²SCAN+U", "program": "dft", "energy_above_hull_meV_per_atom": 0, "band_gap_eV": 0.57, "magnetic_order": "ferromagnetic", "kind_of_order_is_decided_in_this_method": false}, "notes_on_the_results": {"notes": ["The valence top is in the majority spin, and the conduction bottom in the other.", "The moments change markedly in HSE06: one on V is 0.72 μB and has turned over, against 0.93 μB in r²SCAN+U.", "HSE06's run for the gap ends with other moments than the ground state's: the net moment per formula unit goes from 7.00 to 5.00 μB and some moments are opposed to the others.", "The remaining notes are on the crystal's structure and ground state.", "The crystal's relaxation began in space group R-3m with 37 atoms in the primitive cell, and didn't keep that symmetry.", "The lowest calculated mixture of competing phases rests on the fitted energy of V, with which that metal's compounds are usually off by 0.1 eV for each of its atoms, and seldom by over 0.3. Alloys and other metal-rich compounds of V are left out in r²SCAN+U, and one of them might lower the mixture."]}, "run_times": {"this_property": ["HSE06 single point with band energies (37 atoms, 16 k-points, bands at 5 k-points, spin-polarised): 18 min on 32 vCPUs (Intel Xeon)."]}}